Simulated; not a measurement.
{"formula": "KZnBr3·2H2O", "space_group": "P2_1/c", "property": "effective masses", "method": {"name": "r²SCAN without spin–orbit coupling or phonons, as the bare bands' conductivity masses, averaged over each edge's carriers at 300 K", "program": "The DFT code and BoltzTraP2 26.3.1", "known_error": "We have no test on bands as narrow as its holes', whose masses depend strongly on the functional, and whose real carriers often hop as small polarons, while in our tests the electrons' masses of 12 semiconductors were 8% off HSE06's."}, "notes": ["A carrier's mass is the harmonic mean over directions.", "The distance to the next band is the least at one k-point, among the states within 0.1 eV of the edge.", "The remaining notes are on the crystal's structure and ground state.", "The gap in r²SCAN is typically 20 to 30% too narrow, by our tests."], "values": {"electron_mass_mₑ": 0.41, "electron_masses_by_direction_mₑ": {"at 19° from the normal to the bc plane": 0.36, "at 19° from c": 0.43, "along b": 0.44}, "electron_density_of_states_mass_mₑ": 0.4, "effective_density_of_conduction_states_at_300_K_per_cm3": 6.3e+18, "conduction_bottom_at": "Γ", "distance_to_the_next_conduction_band_eV": 0.83, "hole_mass_mₑ": 6.0, "hole_masses_by_direction_mₑ": {"along b": 3.9, "at 25° from the normal to the bc plane": 5.0, "at 2° from [10−1]": 21}, "hole_density_of_states_mass_mₑ": 5.9, "effective_density_of_valence_states_at_300_K_per_cm3": 3.6e+20, "valence_top_at": "Γ", "distance_to_the_next_valence_band_eV": 0.0}, "structure": {"cell": {"a": 6.663, "b": 12.352, "c": 11.109, "beta": 116.49}, "sites": [["K", "4e", 0.2322, 0.1708, 0.4955], ["Zn", "4e", 0.502, 0.0743, 0.2422], ["O", "4e", 0.0777, 0.6855, 0.6813], ["O", "4e", 0.4009, 0.6879, 0.3531], ["H", "4e", -0.0018, 0.6383, 0.7149], ["H", "4e", 0.1457, 0.6373, 0.6411], ["H", "4e", 0.2739, 0.7353, 0.2936], ["H", "4e", 0.3632, 0.6584, 0.4215], ["Br", "4e", 0.1139, 0.107, 0.1698], ["Br", "4e", 0.2719, 0.6029, 0.0228], ["Br", "4e", 0.4266, 0.0996, 0.8267]], "relaxed_in": "r²SCAN", "starting_structure": "a calculated one from the Materials Project"}, "ground_state": {"method": "r²SCAN", "program": "dft", "energy_above_hull_meV_per_atom": 0, "magnetic_order": "none"}, "run_times": {"this_property": ["r²SCAN single point with band energies, 6 runs (44 atoms, 12 k-points): from 19 s (bands at 28 k-points) to 70 s (bands at 320 k-points) on 16 vCPUs (AMD EPYC), summing to 5.0 min.", "BoltzTraP2, band interpolation and Boltzmann transport (44 atoms, 17 bands, 427 irreducible k-points): 13 s on 4 vCPUs (AMD EPYC).", "Together these used 81 vCPU-minutes."]}}